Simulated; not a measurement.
{"formula": "CsCuPSe3", "space_group": "P2_1/c", "property": "refractive index and optical absorption", "method": {"name": "r²SCAN+rVV10 by independent particles, moved to HSE06's gap, without excitons, local fields, phonons or spin–orbit coupling", "program": "dft", "known_error": "In our tests on 54 crystals with direct gaps over 1.2 eV, it missed the refractive index measured below the gap by 3% on average, while Abbe numbers were about a quarter too high, and absorption near the edge was often only half the measured."}, "notes": ["Local fields, which are strong in a molecule or a molecular ion, would lower the index most along its bonds, and can halve the birefringence.", "The onsets share the error of HSE06's gap. In our tests on 80 compounds of Cu or Ag, HSE06 missed the measured gap by 0.35 eV on average, and was usually too narrow.", "The remaining notes are on the crystal's structure and ground state.", "r²SCAN+rVV10 puts Cu's and Ag's filled d levels too high, so such a compound's gap is typically 0.6 to 1.1 eV too narrow, and can close."], "values": {"refractive_index_at_long_wavelengths": 2.37, "electronic_permittivity": 5.63, "refractive_index_at_589_nm": 2.55, "refractive_index_at_589_nm_by_polarisation": {"at 29° from c": 2.41, "along b": 2.52, "at 41° from a": 2.7}, "birefringence_at_long_wavelengths": 0.249, "birefringence_at_589_nm": 0.295, "abbe_number": null, "onset_of_direct_absorption_at_1_per_μm_eV": 2.71, "onset_above_band_gap_eV": 0.39, "onset_of_direct_absorption_at_10_per_μm_eV": 3.28, "direct_absorption_at_589_nm_per_μm": 0, "efficiency_of_an_ideal_solar_cell_0.5_μm_thick_by_direct_absorption_percent": 8.1}, "structure": {"cell": {"a": 9.89, "b": 13.044, "c": 10.588, "beta": 102.39}, "sites": [["Cs", "4e", 0.1152, 0.1782, 0.1208], ["Cs", "4e", 0.3679, 0.6558, 0.8413], ["Cu", "4e", 0.0447, 0.0496, 0.4052], ["Cu", "4e", 0.4759, 0.5982, 0.4647], ["P", "4e", 0.2173, 0.0381, 0.8335], ["P", "4e", 0.2855, 0.5416, 0.1661], ["Se", "4e", 0.0012, 0.0807, 0.7561], ["Se", "4e", 0.1387, 0.6687, 0.1118], ["Se", "4e", 0.2457, 0.5761, 0.4891], ["Se", "4e", 0.2762, 0.076, 0.5151], ["Se", "4e", 0.348, 0.1757, 0.8783], ["Se", "4e", 0.498, 0.5921, 0.2451]], "relaxed_in": "r²SCAN+rVV10", "starting_structure": "a calculated one from the Materials Project"}, "ground_state": {"method": "r²SCAN+rVV10", "program": "dft", "energy_above_hull_meV_per_atom": 0, "magnetic_order": "none"}, "notes_on_the_results": {"notes": ["Every transition is moved up by 0.80 eV, which makes the least direct gap 2.48 eV, as in HSE06. The band gap in HSE06 is 2.32 eV, and without phonons nothing is absorbed between the two.", "The transition across r²SCAN+rVV10's least direct gap, at Γ, is forbidden or nearly so: its Kane energy 2|p|²/m is under 0.01 eV. The first transition at that point whose mean Kane energy is 1 eV or more lies 1.15 eV higher.", "Some polarisation reaches 1 per μm at 2.65 eV, and at 2.74 eV all of them do, a spread of 0.09 eV. The first polarisation lies at 26° from c and the last nearly perpendicular to the bc plane, 70° apart.", "Up to 9 eV, the mean ε₂, smoothed by 0.1 eV, has peaks of 5.3 at 4.0 eV, 6.3 at 5.1 eV, 7.0 at 7.7 eV and 6.9 at 8.7 eV.", "The mean index rises by 0.1879 from 656 to 486 nm, for an Abbe number of 8.2, which doesn't count, since the crystal absorbs at or near those wavelengths.", "Sunlight (AM1.5G) offers 8.7 mA/cm² above the band gap of 2.32 eV, of which a film 500 nm thick on a mirror, with no reflection at its front, absorbs 4.4 by direct transitions. With only the radiative loss of a perfect absorber with that gap, a film's efficiency would be 8.1%."]}, "run_times": {"this_property": ["HSE06 single point with band energies (48 atoms, 4 k-points, bands at 7 k-points): 3.4 min on 32 vCPUs (Intel Xeon).", "r²SCAN+rVV10 single point with independent-particle optics (48 atoms, 16 k-points, 8-point k-mesh for the optics, 560 bands, k·p interpolation between the k-points): 4.0 min on 16 vCPUs (Intel Xeon).", "r²SCAN+rVV10 single point with independent-particle optics (48 atoms, 16 k-points, 1 k-point for the optics, 86 empty bands): 2.0 min on 16 vCPUs (Intel Xeon).", "Together these used 3.4 vCPU-hours."]}}